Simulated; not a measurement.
{"formula": "SI2O6", "space_group": "C2/c", "property": "point defect", "of": {"defect": "interstitial H"}, "method": {"name": "r²SCAN+rVV10 supercell at one k-point, searched from several starting structures in PBEsol, corrected for its size, and set against HSE06's band edges", "program": "VASP 6.6.1, with our DFT code for the band edges and the permittivity, and pydefect 0.10.1 for the correction"}, "notes": ["Charges from +1 to −1 were calculated, in a supercell of 54 atoms whose images lie 9.8 Å apart. There, at one mean-value k-point, away from Γ, VASP relaxed twelve defect structures with PBEsol, and then, with r²SCAN+rVV10, the best at each charge that the defect held. A relaxation stops, often at its first step in the second functional, once it is predicted to gain under 4 meV more in the first or 8 meV in the second, and that gain is counted. One that runs out of steps may have up to 50 meV left. The size correction (after Kumagai and Oba) uses a static permittivity of 4 to 47 by axis.", "Only its likeliest places were calculated, so a lower one may have been missed. Only the nearest neighbours are listed, so longer bonds may be left out. HSE06 often makes so wide a gap too narrow, by a few tenths of an eV or, in the widest, by over 2 eV, so levels may lie further from one edge or both than is given, and one just inside the true gap may be missed. The edges' error also passes into the formation energies of charged states, and of those with a shallow or localised carrier.", "The remaining notes are on the crystal's structure and ground state.", "The gap in r²SCAN+rVV10 is typically 20 to 30% too narrow, by our tests."], "caution": "Some of these results are doubtful; see the notes after them.", "values": {"host_band_gap_eV": 3.08, "stable_charges": [1, -1], "transition_levels": [{"charges": "+1/-1", "above_valence_band_eV": 1.92, "below_conduction_band_eV": 1.16}], "formation_energy_with_fermi_level_at_valence_band_top_eV": {"+1": -0.44, "0": 1.75, "-1": 3.41}, "formation_energy_with_fermi_level_in_mid_gap_eV": 1.1, "growth_for_these_energies": {"chemical_potentials_from_elements_at_0_K_eV": {"H": -1.78}, "in_equilibrium_with": ["solid S₂I₂O₁₁ from the Materials Project", "solid S₄I₂O₁₅ from the Materials Project", "solid HS₂IO₈ from the Materials Project"]}, "capture_of_a_carrier": {"charge_before": -1, "captures": "hole", "zero_phonon_line_eV": 1.66, "relaxation_energy_eV": 0.64, "mean_phonon_energy_meV": null, "huang_rhys_factor": null, "classical_barrier_to_nonradiative_capture_eV": null, "emission_peak_if_radiative_eV": 1.02, "emission_width_at_300_K_eV": 0.47}}, "structure": {"cell": {"a": 15.198, "b": 4.681, "c": 9.826, "beta": 125.14}, "sites": [["S", "4e", 0, 0.1852, 0.25], ["I", "8f", 0.1635, 0.2898, 0.7531], ["O", "8f", 0.0215, 0.3615, 0.1471], ["O", "8f", 0.0947, 0.0025, 0.3686], ["O", "8f", 0.2159, 0.4902, 0.1417]], "relaxed_in": "r²SCAN+rVV10", "starting_structure": "a calculated one from the Materials Project"}, "ground_state": {"method": "r²SCAN+rVV10", "program": "our DFT code", "energy_above_hull_meV_per_atom": 0, "magnetic_order": "none"}, "notes_on_the_results": {"notes": ["Aligned by the mean electrostatic potential, HSE06's valence-band top lies 0.58 eV below r²SCAN+rVV10's, and its conduction-band bottom 0.30 eV above r²SCAN+rVV10's, whose gap is 2.21 eV with the supercell's settings. These values leave out spin–orbit coupling, which narrows the ground state's gap by 0.10 eV. Unless it is said below, a deep level stays put while those edges move, so its depth changes by that edge's shift.", "The level (+1/−1) takes more than one electron at once (negative U), and there the charge 0 lies 0.26 eV higher.", "At a charge of +1, it has 1 O at 1.00 Å. At a charge of −1, it has 1 O at 0.99 Å, and one O atom has moved 1.3 Å towards it.", "By these energies the crystal can't form from I₂ and O₂ at 1000 K and 1 bar (−1.06 eV for I and −1.10 eV for O), so the growth that needs the least of those gases is taken, whether or not it is the best. From H₂ gas at 1000 K and 1 bar, whatever else that would form, H⁺ costs −1.52 eV with the Fermi level at the valence-band top.", "At a charge of −1 the defect can capture a hole from the valence-band top, which frees 1.66 eV. The atoms then rearrange, by 14.4 amu^½ Å in mass-weighted distance, and give 0.64 eV to phonons, so the emission peaks at 1.02 eV. Of that relaxation, 0.28 eV is the correction for the cell's size, mostly for the ions' polarisation beyond it. The motion and its forces are only those within the cell. An atom moves by 1.5 Å or more, so that distance is too long if a like site lies nearer. By the forces that set off that motion, the phonons' mean energy is 44 meV, and so the Huang–Rhys factor is 15. That makes the band 0.39 eV wide at half its height in the cold, and 0.47 eV at 300 K. The two states' parabolas cross 0.41 eV up, which is the classical barrier to capture without light. Any error in HSE06's gap passes into these energies. This capture is at the level (0/−1), 1.66 eV above the valence-band top and 1.42 eV below the conduction-band bottom. That isn't among the levels above, since the state at a charge of 0 misses being stable by 0.26 eV where it comes nearest. In that state, with one unpaired electron and 58% of the atoms' spin on one I, it has 1 O at 1.01 Å. One pair of parabolas doesn't describe so long a move, so the phonons' energy, the Huang–Rhys factor and the barrier can't be trusted. The hole is taken from its band's edge, though by this method it first traps itself in this crystal, by 0.56 eV, which would lower the zero-phonon line by as much. In our tests in GaN, this method's emission peaks were 0.15 to 0.9 eV too low.", "In r²SCAN+rVV10 the lowest state at a charge of −1 came from the proton's own structure, and lies 0.45 eV below the best from the other starting structures. From +1 to that state the H stays bonded to O, and one I–O bond lengthens from 2.25 to 3.11 Å.", "H is bonded at −1 as it is at +1, so it isn't a hydride there, and the two electrons are on the host.", "Steam and hydrogen's other gaseous compounds are counted only as solids at 0 K, so in a crystal that hydrogen reduces easily the true formation energy is higher. With the Fermi level less than 0.44 eV above the valence-band top its energy is below zero, so it would form until it had pushed the Fermi level back."], "on_the_method": {"known_error": "This sort of defect wasn't checked systematically, but donors' levels deeper than 0.1 eV were 0.4 eV from measured ones on average, and anion vacancies' 0.6 eV; formation energies were 0.5 eV off for Schottky and Frenkel pairs, nearly all in halides, and a like calculation of neutral oxygen vacancies was 0.8 eV off."}}, "run_times": {"this_property": ["Our DFT code, r²SCAN single point (18 atoms, 40 k-points): 10 s on 4 vCPUs (AMD EPYC).", "Our DFT code, r²SCAN single point (18 atoms, 135 k-points): 12 s on 16 vCPUs (AMD EPYC).", "Our DFT code, r²SCAN single point with band energies (18 atoms, 40 k-points, bands at 86 k-points): 11 s on 16 vCPUs (AMD EPYC).", "Our DFT code, r²SCAN single point with band energies, 2 runs (18 atoms, 40 k-points): 13 s (bands at 18 k-points) and 17 s (bands at 26 k-points) on 4 vCPUs (AMD EPYC).", "Our DFT code, HSE06 single point with band energies (18 atoms, 45 k-points, bands at 5 k-points): 2.6 min on 16 vCPUs (AMD EPYC).", "Our DFT code, r²SCAN single point with band energies (18 atoms, 81 k-points, bands at 4 k-points): 16 s on 4 vCPUs (AMD EPYC).", "Our DFT code, r²SCAN DFPT Γ-point phonons, permittivity and Born charges with their ground state (18 atoms, 60 k-points, further k-points of its own for the field's response): 72 s on 16 vCPUs (AMD EPYC).", "Our DFT code, r²SCAN DFPT Γ-point phonons with their ground state (18 atoms, 225 k-points): 93 s on 16 vCPUs (AMD EPYC).", "pydefect, finite-size charge corrections, 14 runs: 2 to 4 s each on 4 vCPUs (AMD EPYC), summing to 42 s.", "Its runs, timed or not, include those on the perfect crystal, and any on an element, but not those behind its hull of competing phases."]}}